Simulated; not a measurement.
{"formula": "HfMn2", "space_group": "P6_3/mmc", "property": "surface energy and work function", "of": {"face": "(0 0 0 1)", "terminations": ["Hf, with Mn at 0.56 Å beneath it as cut", "3 Mn, with Hf at 1.50 Å beneath it as cut"]}, "method": {"name": "r²SCAN on a slab", "program": "dft", "known_error": "In our r²SCAN tests on four faces of Fe and Ni, work functions were 0.25 to 1.0 eV too low, and Fe's mean surface energy matched measurement; other magnets' are untested."}, "notes": ["The slab was started in the crystal's magnetic order, and no other was tried at the face.", "The surface stress is rough: in our test on one face of a metal, it went from 0.8 to 1.9 N/m with the mesh and the thickness.", "The moments are sizes, for each element's outermost atoms, however deep those lie. Each is within a sphere whose radius is about 0.4 of its atom's shortest bond, so a change in that bond at the face changes the value by that alone.", "The cut breaks 39.1 Hf–Mn (2.93 to 3.02 Å), 13.0 Mn–Mn (2.56 to 2.57 Å) and 4.3 Hf–Hf (3.01 Å) bonds per nm², for the two new faces together.", "The slab's two sides differ, so its energy and stress are their means, and any pair of numbers is in the order of the terminations.", "The slab is bare and stoichiometric. A learned potential (PET-OMat) chose its cut and starting positions, from which r²SCAN relaxed it, with its middle held. A reconstruction may have been missed, and no other thickness was tried.", "The values leave out spin–orbit coupling.", "The remaining notes are on the crystal's structure and ground state.", "A non-collinear magnetic order, of which none was calculated, may be lower.", "r²SCAN can give a metal moments that are too large, or that the real one lacks, and can choose the wrong order.", "r²SCAN's large moments on Mn made several metals' volumes over 5% too large in our tests."], "caution": "The crystal's structure or ground state is in some doubt; see the notes after the results.", "values": {"mean_surface_energy_J_per_m2": 2.4, "work_function_eV": [3.94, 4.28], "mean_tensile_surface_stress_averaged_over_directions_N_per_m": 0.8, "outer_atoms_move_out_from_slab_middle_A": [{"Hf": -0.13}, {"Mn": -0.05}], "moment_within_spheres_of_topmost_atoms_μB": [{"Mn": 3.68}, {"Mn": 3.47}], "their_moment_within_spheres_in_the_crystal_μB": [{"Mn": 3.19}, {"Mn": 3.02}]}, "structure": {"cell": {"a": 5.154, "c": 8.262}, "sites": [["Hf", "4f", "1/3", "2/3", 0.0681], ["Mn", "2a", 0, 0, 0], ["Mn", "6h", 0.8289, 0.6578, 0.25]], "relaxed_in": "r²SCAN", "starting_structure": "a measured one from the Crystallography Open Database", "slab": {"atoms": 48, "thickness_A": 16.5, "surface_cell": {"a": 5.22, "b": 8.81, "gamma": 90.0}}}, "ground_state": {"method": "r²SCAN", "program": "dft", "energy_above_hull_meV_per_atom": 0, "magnetic_order": "antiferromagnetic"}, "notes_on_the_results": {"notes": ["Another cut of this face gives 2.66 J/m².", "The remaining notes are on the crystal's structure and ground state.", "Its volume ends 7% larger than in the measured structure from which it began, which is beyond the usual error.", "In its magnetic order, a distortion strains the crystal by up to 1.3% and shifts atoms by up to 0.06 Å, which is averaged out in the structure that is given."]}, "run_times": {"this_property": ["The learned potential PET-OMat, first guess at the structure, which DFT may not use (24 atoms): 10 s on 4 vCPUs (AMD EPYC).", "The learned potential PET-OMat, screening and relaxations of candidate slabs, 3 runs (at most 96 atoms): from 69 s (1 face) to 5.2 min (7 faces) on 16 vCPUs (AMD EPYC), summing to 7.9 min.", "r²SCAN relaxation in a fixed cell, 6 runs (spin-polarised, cell with vacuum): from 8.7 min (72 atoms, 16 k-points, 6 steps) to 26 min (72 atoms, 16 k-points, 7 steps) on 16 vCPUs, summing to 80 min.", "r²SCAN single point, 9 runs (spin-polarised): from 1.8 min (24 atoms, 616 k-points) to 28 min (72 atoms, 36 k-points, cell with vacuum) on 16 vCPUs, summing to 96 min.", "Together these used 49 vCPU-hours.", "These runs were for 6 cuts of its faces together."]}}